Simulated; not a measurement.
{"formula": "Ti3Fe2Cu", "space_group": "P4/mmm", "property": "relaxed structure and formation energy", "method": {"name": "r²SCAN", "program": "dft", "known_error": "On magnetic metals in our tests, it missed measured formation enthalpies by 0.08 eV per atom and volumes by 2% on average. Its competing phases and elements may have used any of our builds. Put on one zero, their energies agreed within 0.13 meV per atom in nine of ten, but about one magnetic run in fifty ended in another state."}, "notes": ["A learned potential took the relaxation's first steps, and DFT finished it. No distortion of lower symmetry was looked for, except any that an order of spins or orbitals brings, so the crystal may be unstable against one.", "The hull is built from a list of measured and predicted phases of these elements, in the same method. Most of those were relaxed by a learned potential and then loosely by DFT, which in a few left the potential's cell as it was.", "In our tests the cohesive energies of 22 transition metals missed by 0.4 eV per atom on average, and a compound carries its elements' errors in proportion.", "The states at the Fermi level are averaged over about 0.1 eV.", "A label such as Ti1 counts that element's sites, in the structure's order.", "The formation energy is relative to ω-Ti (lower in r²SCAN than its usual form), ferromagnetic bcc Fe and fcc Cu.", "Our list of phases has no other structure of this formula, so none was compared.", "r²SCAN puts the magnetic metals Cr, Fe and Co too low in energy beside many of their compounds, so one that has been made can seem unstable, most of all where that element is among its competing phases. In our tests, the formation energies of CoSb, Co₂P, Zr₂Co, HfCo₂, FeGe, FeSi and Cr₃Si lay about 0.1 to 0.2 eV per atom above measured ones, but those of Pt's alloys with Cr or Fe (CrPt₃, FePt, FePt₃ and Fe₃Pt) lay about as far below.", "r²SCAN can give a metal moments that are too large, or that the real one lacks, and can choose the wrong order."], "structure": {"cell": {"a": 3.017, "c": 9.021}, "sites": [["Ti", "1a", 0, 0, 0], ["Ti", "2g", 0, 0, 0.3233], ["Fe", "2h", 0.5, 0.5, 0.1681], ["Cu", "1d", 0.5, 0.5, 0.5]], "relaxed_in": "r²SCAN", "before_relaxation": {"source": "a calculated one from the Alexandria database", "space_group": "P4/mmm", "cell": {"a": 2.95, "c": 9.272}, "sites": [["Ti", "1a", 0, 0, 0], ["Ti", "2g", 0, 0, 0.3205], ["Fe", "2h", 0.5, 0.5, 0.1616], ["Cu", "1d", 0.5, 0.5, 0.5]]}}, "values": {"formation_energy_eV_per_atom": -0.173, "energy_above_hull_meV_per_atom": 27, "cohesive_energy_eV_per_atom": 4.72, "band_gap_eV": 0.0, "states_at_fermi_level_per_eV_per_atom": 0.77, "unenhanced_sommerfeld_coefficient_mJ_per_K2_per_mol_of_atoms": 1.81, "density_g_per_cm3": 6.45, "volume_Å3_per_atom": 13.68, "magnetic_order": "ferrimagnetic", "kind_of_order_is_decided_in_this_method": true, "net_moment_μB_per_formula_unit": 0.17, "dimensions_of_bonding": 3, "is_polar": false, "nearest_neighbours_Å": {"Ti–Fe": 2.55, "Ti–Cu": 2.66}, "neighbours": {"Ti1": "8 Fe at 2.62 Å and 6 Ti (2 at 2.92 and 4 at 3.02 Å)", "Ti2": "4 Fe at 2.55 Å, 4 Cu at 2.66 Å and 6 Ti (1 at 2.92, 4 at 3.02 and 1 at 3.19 Å)", "Fe": "8 Ti (4 at 2.55 and 4 at 2.62 Å), 1 Cu at 2.99 Å and 5 Fe (4 at 3.02 and 1 at 3.03 Å)", "Cu": "8 Ti at 2.66 Å, 2 Fe at 2.99 Å and 4 Cu at 3.02 Å"}, "lowest_mixture_of_other_formulas": [{"formula": "TiFe", "space_group": "Pm-3m", "share_of_atoms": 0.667, "formation_energy_eV_per_atom": -0.228, "structure_is_from": "the Materials Project"}, {"formula": "TiCu", "space_group": "P4/nmm", "share_of_atoms": 0.333, "formation_energy_eV_per_atom": -0.143, "structure_is_from": "the Materials Project"}], "energy_above_that_mixture_meV_per_atom": 27}, "run_times": {"relaxation_and_ground_state": ["The learned potential PET-OMat, first guess at the structure, which DFT may not use (6 atoms): 11 s on 4 vCPUs (AMD EPYC).", "r²SCAN single point, 6 runs (spin-polarised): from 18 s (6 atoms, 128 k-points) to 2.4 min (12 atoms, 294 k-points, light settings) on 4 vCPUs (AMD EPYC), summing to 7.4 min.", "r²SCAN relaxation, 3 runs (spin-polarised): from 12 s (6 atoms, 486 k-points, 6 steps) to 32 s (12 atoms, 512 k-points, 7 steps) on 16 vCPUs, summing to 69 s.", "r²SCAN relaxation (6 atoms, 432 k-points, 6 steps): 13 s on 4 vCPUs (AMD EPYC).", "r²SCAN single point, 28 runs: from 6 s (6 atoms, 486 k-points, light settings) to 55 s (12 atoms, 243 k-points, spin-polarised, light settings) on 4 vCPUs (AMD EPYC), summing to 8.8 min.", "r²SCAN single point, 12 runs (12 atoms, spin-polarised): from 13 s (294 k-points, light settings) to 21 s (400 k-points, light settings) on 16 vCPUs, summing to 3.4 min.", "r²SCAN relaxation, 2 runs (12 atoms, 243 k-points, spin-polarised, 6 steps): 72 to 73 s each on 16 vCPUs (AMD EPYC).", "r²SCAN single point with band energies (6 atoms, 1,024 k-points, bands at 247 k-points, spin-polarised): 13 s on 16 vCPUs (AMD EPYC).", "Together these used 3.0 vCPU-hours."]}}